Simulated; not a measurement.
{"film": "amorphous In–Zn oxide (In:Zn = 1:5)", "defect": "an added O₂ molecule", "series": "O₂ molecules in amorphous In–Zn oxide (In:Zn = 1:5), from site to site", "method": "Plane-wave PAW DFT in our DFT code, at the one k-point (¼, ¼, ¼) and at the film's own fixed lattice. r²SCAN found the structures, with the middle of a smooth cutoff at 330 eV in the searches and then at 540 eV. HSE06, DD-PBE0 and HISS are single points at those structures, at 510 eV. DD-PBE0 has 1/ε∞ = 0.253 of exact exchange, by the film's calculated ε∞, and HISS is a double range-separated hybrid. An even number of electrons was relaxed without spin, and then tested for a lower magnetic state in r²SCAN, but not in the hybrids. \"HSE06, relaxed\" is no single point, but has each structure converged again in HSE06. At each charge DFT relaxed starting structures about the site. Where a first round of those gave a form of the wanted sort, with an even number of electrons, a learned potential proposed more. The lowest form of that sort was taken, which needn't be the lowest in the cell. Where hops were searched, it then settled, step by step, into any lower minimum that it reaches with its charge kept, either over less than 0.2 eV or, if that minimum is no hop away, by a way no higher than its lowest hop. The film wasn't annealed about it. The two added O stay bonded: as a molecule at 0, a superoxide at −1 and a peroxide at −2. Unlike other even forms, the molecule was relaxed with spin, as a triplet, and has to keep at least 1.4 of its spin of 2 on its own atoms. Two separate added O may lie lower, and so may the charge −4, as two oxide ions. The first starts lay within about 3.5 Å of the chosen O, and were followed wherever they relaxed to. No dispersion correction was added, which would lower a molecule's energy in the film. Its turning and rattling are treated as harmonic vibrations, which is crude in a wide void. A formation energy has the Fermi level at the same method's conduction edge, counts O from ½O₂ at rest, and has Kumagai and Oba's correction for a charge's images. A level (q/q′) is the Fermi level at which those charges' lowest forms tie. Unless they say otherwise, levels are counted from the same method's conduction edge in the perfect cell, with its atoms at rest, so a positive one is in the band. The valence edge is that cell's highest filled level, and a level under it means that the holes would rather be in the band. Two charges' forms may lie at different places, and what is calculated from both then includes the energy of that move. The edges are from a 2×2×2 mesh through Γ. Electrons that spread over more than a quarter of the atoms are the band's, and give no value. Atoms' charges and spins, lengths and harmonic wavenumbers are r²SCAN's, the last with all but the defect's own atoms held. A free energy adds the ideal gases, those atoms' modes and an O₂'s spin states, less the chosen O's three modes for each O of the film that those atoms include or replace, and no other change in the film's vibrations or edges. To see whether the glass itself had relaxed, each of r²SCAN's forms was undone and relaxed, which can miss a gain. A form one hop away wasn't, and may include one. It's the end of a hop that was recorded, and others may end lower. In, Ga and Zn count as bonded to O, F or N within 2.65, 2.35 and 2.5 Å, and to Cl within 0.35 more. Two anions are bonded within 2.1 Å, or 2.3 with Cl. A metal's count of O leaves out an added O₂. Its bond to O is broken or made if it passes that length by 0.15 Å on both sides. Coordinates are in Å from the middle of the defect's anions, or from the O that has most of a lone hole, as are a form's distances to the chosen site and to other forms. The film's change leaves out any atom that is added or taken out, with its bonds.", "film's_making": "The film is modelled by 6 cubic, periodic and stoichiometric cells of 150 atoms, with no surface and no hydrogen of their own. A learned potential cooled each from a melt, at 30 K/ps from 1,900 to 700 K, at no pressure. Most compositions were cooled more slowly, but those like this one then tend to crystallise. 2 more of this film's cells were dropped for beginning to crystallise. r²SCAN relaxed the cells to zero pressure, though a cube keeps a shear stress of about 1 GPa, and aged them: it put a vacancy (neutral, and +2) or a proton at each O, or a hydride beside each metal atom, relaxed, undid that and relaxed again, and kept any form that was over 0.04 eV lower with no O–O or metal–metal bond. A wider search can still find lower ones. A sputtered or ALD film isn't made so, and its structure may differ.", "known_errors": "At 30 sites of ten such defects in three compositions, r²SCAN's search was repeated with up to twice the starts and other random shakes. Of their 55 forms, 51 kept their energy within 0.05 eV. The other four differed by 0.3 to 0.5 eV (20 to 35% of r²SCAN's mean gap), two each way, so a search can miss a lower form. In cells four times as large, relaxed again in r²SCAN at the lower cutoff and with no new search, 55 formation energies moved by 0.13 eV, and 39 levels by 0.12 (root mean squares; both about 9% of that gap). Those of charged added O, of two holes and of two trapped electrons moved by up to 0.5. At the same structures, 16 r²SCAN levels differed in VASP by 0.04 eV, and 47 formation energies by 0.08 (root mean squares; 3 and 6% of that gap). From each method's conduction edge, 27 two-electron levels of added O, and of N, F or Cl in an O's place, lay on average 0.60 eV higher in r²SCAN than in the RPA with G₀W₀'s edge, and 0.42 higher in HSE06 (20 and 14% of G₀W₀'s gap). DD-PBE0's and HISS's differed from the RPA's by 2 and 4% of it (root mean squares).", "lab_check": "No energy or level of this defect in an amorphous film was compared with a measurement, so those and their trends with composition are unchecked. We found no sound measured energy of a peroxide of In, Ga or Zn. In crystals, the enthalpies of making Li₂O₂, SrO₂ and BaO₂ from their metals' oxides and O₂ were compared with measured ones, at 298 K and with r²SCAN's harmonic modes. HSE06's were too high by 0.29 eV for each added O (a root mean square; 49% of their size), which misses our bar of 0.2 eV, DD-PBE0's by 49%, HISS's by 41% and r²SCAN's by 27%. HSE06's changes between metals were off by 17% of the measured changes, within our bar of 50%. HSE06's gap of amorphous InGaZnO₄ is 21% under measured ones, and DD-PBE0's and HISS's are 8 to 9% over.", "cell": {"atoms": "In12 Zn60 O78", "side_Å": 12.24, "film's_density_g/cm³": 5.92}, "site": "cell 3, site 132, an O that was chosen beside its cell's widest void", "cell's_gap_eV": {"r²SCAN": 0.87, "HSE06": 1.99, "DD-PBE0": 2.71, "HISS": 2.87, "HSE06, relaxed": 2.01}, "calculated_static_permittivity_in_the_correction": 12.1, "charges": [{"charge": "0", "starting_structures": "37, of which 6 shared their charge with a band, or had another spin on the molecule", "it_is": "a triplet O₂ molecule", "bonds": ["O–O at 1.217 Å"], "its_anions": [{"atom": "O", "its_metals_(and_how_many_O_each_has)": "none", "Bader_charge_e": -0.07, "spin": 0.9}, {"atom": "O", "its_metals_(and_how_many_O_each_has)": "Zn at 2.34 Å (4 O)", "Bader_charge_e": -0.11, "spin": 0.85}], "from_the_chosen_site_Å": 2.97, "film's_change": {"furthest_move": "Zn by 1.40 Å", "move_over_0.5_Å": "2 Zn and 8 O", "bonds_broken": "1 In–O and 6 Zn–O", "bonds_made": "1 In–O and 5 Zn–O"}, "atoms_within_3.5_Å_xyz": "O -0.17 -0.26 -0.52; O 0.17 0.26 0.52; O 2.02 -1.59 -0.42; Zn 2.47 -0.04 0.85; O -1.94 1.81 0.40; O -0.11 2.17 -1.82; O -1.19 -2.67 0.24; Zn 0.78 -2.82 0.45; Zn -2.53 -1.48 -0.47; In -2.11 1.36 -1.68; O 1.61 -0.65 2.64; Zn 1.81 1.71 -1.98; O -2.28 -0.61 -2.19; O 2.86 1.51 -0.29; In -0.39 3.26 0.04; O 0.27 2.73 1.95; O -1.65 -0.39 2.97; In -1.51 1.72 2.56; Zn -0.12 -1.60 3.10", "its_own_atoms'_wavenumbers_cm⁻¹": [1478, 261, 233, 162, 113, 101], "formation_energy_eV": {"r²SCAN": 0.95, "HSE06": 1.4, "DD-PBE0": 1.38, "HISS": 1.2, "HSE06, relaxed": 1.38}, "to_add_for_a_free_energy_eV": {"against": "0.2 bar of O₂", "100 °C": 0.64}}, {"charge": "−1", "starting_structures": "14, of which 3 shared their charge with a band, or had another spin on the molecule", "it_is": "a superoxide ion", "bonds": ["O–O at 1.330 Å"], "its_anions": [{"atom": "O", "its_metals_(and_how_many_O_each_has)": "Zn at 2.04 Å (3 O), Zn at 2.27 Å (4 O)", "Bader_charge_e": -0.44, "spin": 0.41}, {"atom": "O", "its_metals_(and_how_many_O_each_has)": "Zn at 2.16 Å (5 O), Zn at 2.42 Å (4 O)", "Bader_charge_e": -0.4, "spin": 0.47}], "from_the_chosen_site_Å": 3.88, "film's_change": {"furthest_move": "O by 1.74 Å", "move_over_0.5_Å": "8 O and 8 Zn", "bonds_broken": "1 In–O and 10 Zn–O", "bonds_made": "3 In–O and 10 Zn–O"}, "its_own_atoms'_wavenumbers_cm⁻¹": [1138, 421, 300, 213, 200, 160], "highest_filled_Kohn–Sham_level,_where_it's_over_the_valence_edge_and_lies_at_the_defect,_from_the_conduction_edge_eV": {"r²SCAN": -0.37, "HSE06": -1.63, "DD-PBE0": -2.36, "HSE06, relaxed": -1.51}, "formation_energy_eV": {"r²SCAN": 0.13, "HSE06": 0.29, "DD-PBE0": -0.05, "HISS": -0.6, "HSE06, relaxed": 0.25}, "of_which_the_images'_correction_in_r²SCAN_eV": 0.12, "to_add_for_a_free_energy_eV": {"against": "0.2 bar of O₂"}}, {"charge": "−2", "starting_structures": "58", "it_is": "a peroxide ion", "bonds": ["O–O at 1.504 Å"], "its_anions": [{"atom": "O", "its_metals_(and_how_many_O_each_has)": "Zn at 1.93 Å (3 O), Zn at 2.25 Å (4 O), Zn at 2.30 Å (3 O)", "Bader_charge_e": -0.74}, {"atom": "O", "its_metals_(and_how_many_O_each_has)": "Zn at 2.13 Å (3 O), Zn at 2.20 Å (3 O), Zn at 2.24 Å (5 O)", "Bader_charge_e": -0.74}], "from_the_chosen_site_Å": 4.03, "film's_change": {"furthest_move": "Zn by 1.49 Å", "move_over_0.5_Å": "5 Zn and 4 O", "bonds_broken": "6 Zn–O", "bonds_made": "2 In–O and 4 Zn–O"}, "atoms_within_3.5_Å_xyz": "O -0.30 -0.53 0.45; O 0.30 0.53 -0.45; Zn 1.36 -1.12 1.26; Zn -1.08 -0.02 -1.99; Zn -1.17 2.05 0.13; Zn 1.88 -0.48 -1.67; O -2.41 0.74 -0.77; Zn -0.76 -2.45 -0.71; Zn -2.52 -0.46 0.84; O 0.02 -1.55 -2.21; O 2.33 0.42 1.82; O 2.29 -1.93 -0.32; O -0.55 2.32 1.91; Zn 1.47 2.19 1.69; O -2.62 -2.00 -0.43; Zn 0.94 2.66 -1.79; O -2.00 -0.68 2.66; O 1.48 1.17 -2.87; O -1.01 2.91 -1.57; Zn -0.99 0.87 3.22; O 0.61 -2.68 2.15", "its_own_atoms'_wavenumbers_cm⁻¹": [828, 506, 342, 329, 256, 208], "formation_energy_eV": {"r²SCAN": 0.68, "HSE06": 0.72, "DD-PBE0": 0.06, "HISS": -0.43, "HSE06, relaxed": 0.67}, "of_which_the_images'_correction_in_r²SCAN_eV": 0.48, "to_add_for_a_free_energy_eV": {"against": "0.2 bar of O₂"}}], "between_the_charges'_forms_in_r²SCAN_Å": {"0 and −1": 5.9, "0 and −2": 6.1, "−1 and −2": 0.3}, "levels_from_the_conduction_edge_eV": {"(0/−2)": {"r²SCAN": -0.14, "HSE06": -0.34, "DD-PBE0": -0.66, "HISS": -0.81, "HSE06, relaxed": -0.36}, "(0/−1)": {"r²SCAN": -0.82, "HSE06": -1.11, "DD-PBE0": -1.43, "HISS": -1.8, "HSE06, relaxed": -1.13}, "(−1/−2)": {"r²SCAN": 0.55, "HSE06": 0.42, "DD-PBE0": 0.11, "HISS": 0.18, "HSE06, relaxed": 0.42}}, "correlation_energy_U,_the_second_electron's_level_less_the_first's_eV": {"r²SCAN": 1.37, "HSE06": 1.53, "DD-PBE0": 1.55, "HISS": 1.97, "HSE06, relaxed": 1.55}, "stablest_of_these_charges_at_the_conduction_edge,_before_any_hop": {"r²SCAN": "−1", "HSE06": "−1", "DD-PBE0": "−1", "HISS": "−1", "HSE06, relaxed": "−1"}, "those_methods_agree_on_it": true, "notes": ["At charge 0, the film doesn't go back once the defect is undone, but in r²SCAN stays 0.17 eV over where it began.", "At charge −1, the film doesn't go back once the defect is undone, but in r²SCAN stays 0.30 eV over where it began.", "At charge −2, the film doesn't go back once the defect is undone, but in r²SCAN stays 0.11 eV over where it began."], "note_on_the_runs": "A run of rough relaxations has up to four, with the time of all and the steps of the longest.", "run_times": ["rough r²SCAN relaxations of a search, in our DFT code, 10 runs (152 atoms): 194 to 1,699 s each on 8 vCPUs (AMD EPYC, Intel Xeon).", "rough r²SCAN relaxations of a search, in our DFT code, 39 runs (150 to 152 atoms): 36 to 2,818 s each on 4 vCPUs (AMD EPYC, Intel Xeon).", "relaxations with a learned potential, and not DFT, 2 runs (152 atoms): 5 to 7 s each on one shared H100.", "r²SCAN relaxation and single point, in our DFT code (152 atoms): 392 s on 16 vCPUs (AMD EPYC).", "single points in HSE06, DD-PBE0, HISS, with the search for lower states, in our DFT code, 4 runs (150 to 152 atoms): 37 to 210 s each on one H100.", "HSE06 relaxation and single point, in our DFT code, 4 runs (150 to 152 atoms): 21 to 117 s each on one H100.", "r²SCAN force constants by finite differences, in our DFT code, 4 runs (150 to 152 atoms): 156 to 1,047 s each on 8 vCPUs (AMD EPYC, Intel Xeon).", "r²SCAN relaxation and single point, in our DFT code, 6 runs (150 to 152 atoms): 178 to 547 s each on 8 vCPUs (AMD EPYC, Intel Xeon).", "the molecule O₂ in each method, in our DFT code (2 atoms): 44 s on one H200.", "single points in r²SCAN, HSE06, DD-PBE0, HISS, with the search for lower states, in our DFT code (150 atoms): 119 s on one H100.", "single points in HSE06, with the search for lower states, in our DFT code (150 atoms): 34 s on one H100."]}